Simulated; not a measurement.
{"property": "capture of carriers at a defect's level", "host": "cubic BN", "formula": "BN", "space_group": "F-43m", "defect": "a vacancy of N", "symbol": "v_N", "level": "(+2/+1)", "series": ["Capture at the levels of v_N in cubic BN", "Capture at the (+2/+1) level of v_N in cubic BN, alone and with a neighbouring defect", "Capture at the (+2/+1) level of defects on a site of N in cubic BN", "Capture at the (+2/+1) level of a vacancy on an anion's site, in several hosts"], "method": "Every value is calculated by DFT, and not measured, in our plane-wave PAW DFT code. Each is under its method's name: the screened hybrid HSE06; DD-r²SCAN, which is r²SCAN with a share of 1/ε∞ = 0.224 of unscreened exact exchange; the middle-range hybrid HISS; or plain r²SCAN, whose gap is too narrow. The cell has 216 sites, on r²SCAN's lattice, with one mean-value k-point and smooth cutoffs centred on 480 eV (HSE06 and HISS) and 510 eV (DD-r²SCAN and r²SCAN). Each charge's start came from a search of many sites, shapes and spins in r²SCAN and HSE06, on an earlier build. HSE06 relaxed those starts. To find two states that a downhill path joins, one charge's structure is then given the other charge and relaxed. Each method relaxed both states at those spins, and followed each along the line through the minima, with closed shells kept unpolarised. Lower electronic states were searched for at both minima's structures, and not at the other points. The points take a looser SCF tolerance than the default, which moved a test's energy by under 0.2 meV. Where the carrier leaves its orbital on the defect, the difference of the two curves is extended as a straight line. Levels have Kumagai and Oba's correction (Phys. Rev. B 89, 195205), and count from that method's own band edges. The ions beyond the cell are added, as a second vibration that a point charge displaces, to the relaxation energies, Huang–Rhys factors, light, barriers and cross-sections. Cross-sections follow Alkauskas, Yan and Van de Walle (Phys. Rev. B 90, 075202), on each method's anharmonic curves. All take HSE06's electron–phonon coupling with the bands within 26 meV of the edge, uncorrected for the cell's charge, and a point charge's Sommerfeld factor at HSE06's harmonic mean mass. That analysis is by our own code. There is no spin–orbit coupling, dispersion term, vibrational entropy or narrowing of the gap by vibrations.", "lab_check": {"result": "This kind missed most of the marks that were set before it was compared with measurements. Only its levels passed. The figures are HSE06's, mostly for Si, Ge and GaN, and no gate oxide or silicon nitride was checked.", "levels": "Passed in HSE06 and DD-r²SCAN, and missed in the other two. 55 of 57 were found, and missed by 0.13 eV on average (10% of the gap), and by up to 0.67. DD-r²SCAN's missed by 0.13, HISS's by 0.18 and r²SCAN's by 0.28. Differences within a host missed by 0.14 eV, which is 90% of their mean size, though those over 0.2 eV had the right sign in 93% of pairs. The only three in oxides (Ga₂O₃ and ZnO) were all about 0.4 eV too shallow (34 to 71% of their depth). HSE06's gaps of GaN and AlN are 8% too narrow, and the other hybrids' 5 to 16% too wide. Oxides' gaps may be further off.", "relaxation_energies": "Missed. 20 were too large by 0.17 eV on average (53% of the measured mean), as an offset and not a factor, and the other hybrids' were larger still. In GaN about 0.07 eV of that comes from how the measured ones are defined. Changes within a host were good to 28%, and those over 0.1 eV had the right sign in 96% of pairs. Ten phonon energies were 37% too low, largely as they leave out the ions beyond the cell.", "light": "Missed. All 16 energies were too low, by 0.45 eV on average (17%; DD-r²SCAN's missed by 12% and HISS's by 11%) and by up to 1.3 in ZnO, though changes over 0.2 eV within a host all had the right sign. Ten widths in GaN were within 11% on average, but their order was unreliable.", "cross_sections": "Missed badly. 30 of 44 got a value. The 16 that release under three times their relaxation energy were off by a median factor of 10, and by up to 10⁵. The other 14 were off by a median factor of about 6,000, and by up to 10¹⁰ or more, nearly all too low, as were all 7 at attractive centres.", "barriers": "Missed. The cross-sections' own had a value for only 11, which missed by 0.02 eV on average, or as much as their size. Of the 16 classical barriers on the curves, 8 were under 0.1 eV, and the rest were 0.12 to 2.3 eV. So a high barrier or a small cross-section here doesn't show that the real capture is slow."}, "known_error": "A random sample, of 69 levels of 25 defects, was repeated in HSE06 in a cell about twice as large, at one k-point. In gaps over 2 eV the levels moved by 0.3% of the gap on average, the relaxation energies by 1.5% of their mean and the barriers by 5% of theirs. In narrower gaps those were 1.3%, 7% and 27%, the last mostly in a few cases. Cross-sections typically moved under twofold, but at worst by over 10⁵ (in Ge). By the later, fuller set of those repeats, about one in nine distances between the minima, and one in seven Huang–Rhys factors, moved by 10% or more. Searching 26 crossings in all coordinates changed their barriers by about 20% of their mean, and lowered 5 by over 0.1 eV. In a small cell, VASP's HSE06 repeated 172 sums of the two relaxation energies to 0.3% of their mean in the wider gaps, and to 0.5% in the narrower. In one more it ended in another electronic state, and was 55% higher. A barrier that rests on an extended curve is rough. Searching 61 defects again, with three times the random moves, found a lower state at 7 of their 183 stable charges (4%).", "definitions": "Q is the mass-weighted distance along the straight line from the higher charge's minimum (x = 0) to the lower's (x = 1). A charge's relaxation energy is its energy at the other's structure above its own minimum. Its phonon energy is from the cell's curvature along Q about that minimum, and its Huang–Rhys factor counts the phonons in its relaxation. A barrier on the curves is the least classical energy at which the two states meet, with the carrier at its band's edge. Tunnelling or a crossing off the line can make a real activation energy far lower, and a repulsive centre's field adds to it. Marcus's is (released − λ)²/4λ, for the mean relaxation energy λ, where the two are within twofold. A capture is inverted if it releases more than the final charge's relaxation energy. Light's energies are vertical ones, between the level and that band's edge. They're given where they lie in the gap and both charges keep the carrier on the defect, and don't show that it glows. A width is at half height, for a Gaussian. It takes one vibration along the line for all those in the cell, and so is narrower than they would give wherever soft and stiff ones both take part. A cross-section is for direct capture by many phonons alone, into one final structure, and is the coefficient over √(3kT/m), with the density-of-states mass. It leaves out capture through excited or hydrogen-like states, other vibrations, Auger capture and light, so a real one can be far larger. The carrier is taken to be in its band, though many oxides trap holes by themselves. A host's atom between the sites, with an empty site beside it, has sometimes just swung aside by about 1 Å, with its bonds whole. A small v is a vacancy.", "band_gap_eV": {"HSE06": 5.79, "DD-r²SCAN": 6.68, "HISS": 6.65, "r²SCAN": 5.0}, "level_above_valence_band_eV": {"HSE06": 0.64, "DD-r²SCAN": 1.14, "HISS": 1.21, "r²SCAN": 0.11}, "distance_between_the_minima_u½Å": {"HSE06": 1.03, "DD-r²SCAN": 1.0, "HISS": 1.03, "r²SCAN": 0.98}, "longest_move_of_an_atom_Å": {"HSE06": 0.15, "DD-r²SCAN": 0.14, "HISS": 0.15, "r²SCAN": 0.14}, "part_of_each_relaxation_energy_from_ions_beyond_the_cell_eV": 0.15, "states": [{"charge": 2, "net_spin_μB": 1, "structure_in_HSE06": "A 4-fold site of N is empty.", "relaxation_energy_eV": {"HSE06": 1.09, "DD-r²SCAN": 1.12, "HISS": 1.19, "r²SCAN": 0.97}, "phonon_energy_meV": {"HSE06": 86, "DD-r²SCAN": 89, "HISS": 89, "r²SCAN": 87}, "Huang_Rhys_factor": {"HSE06": 12.0, "DD-r²SCAN": 12.0, "HISS": 13.0, "r²SCAN": 10.0}}, {"charge": 1, "net_spin_μB": 0, "structure_in_HSE06": "A 4-fold site of N is empty.", "relaxation_energy_eV": {"HSE06": 1.03, "DD-r²SCAN": 1.04, "HISS": 1.08, "r²SCAN": 0.96}, "phonon_energy_meV": {"HSE06": 86, "DD-r²SCAN": 88, "HISS": 88, "r²SCAN": 87}, "Huang_Rhys_factor": {"HSE06": 11.0, "DD-r²SCAN": 11.0, "HISS": 11.0, "r²SCAN": 10.0}}], "electron_capture": {"reaction": "v_N(+2) + e⁻ → v_N(+1)", "centre": "attractive", "energy_released_eV": {"HSE06": 5.14, "DD-r²SCAN": 5.54, "HISS": 5.44, "r²SCAN": 4.89}, "barrier_on_the_curves_eV": {"HSE06": "over 2.5", "DD-r²SCAN": "over 2.5", "HISS": "over 2.5", "r²SCAN": "over 2.5"}, "Marcus's_barrier_eV": {"HSE06": "over 2.5", "DD-r²SCAN": "over 2.5", "HISS": "over 2.5", "r²SCAN": "over 2.5"}, "emitted_light_eV": {"HSE06": 4.12, "DD-r²SCAN": 4.51, "HISS": 4.36, "r²SCAN": 3.93}, "its_width_at_0_K_eV": {"HSE06": 0.7, "DD-r²SCAN": 0.72, "HISS": 0.73, "r²SCAN": 0.69}, "absorbed_light_that_frees_the_carrier_eV": {"DD-r²SCAN": 6.66, "HISS": 6.63}, "doubts_on_the_cross_section": "In HSE06 the capture releases over three times its relaxation energy, where one vibration gives far too little, and other routes usually take over. An attractive centre often captures much faster through its hydrogen-like states.", "direct_multiphonon_cross_section_at_300_K_cm²": {"HSE06": "under 1e-24", "DD-r²SCAN": "under 1e-24", "HISS": "under 1e-24", "r²SCAN": "under 1e-24"}, "in_HSE06": {"coupling_eV_per_u½Å": 0.22, "coupling_taken_at": "v_N(+1)", "Sommerfeld_factor_at_300_K": 28.0}}, "hole_capture": {"reaction": "v_N(+1) + h⁺ → v_N(+2)", "centre": "repulsive", "energy_released_eV": {"HSE06": 0.64, "DD-r²SCAN": 1.14, "HISS": 1.21, "r²SCAN": 0.11}, "barrier_on_the_curves_eV": {"HSE06": 0.05, "DD-r²SCAN": 0.0, "HISS": 0.0}, "Marcus's_barrier_eV": {"HSE06": 0.04, "DD-r²SCAN": 0.0, "HISS": 0.0, "r²SCAN": 0.19}, "absorbed_light_that_frees_the_carrier_eV": {"HSE06": 1.67, "DD-r²SCAN": 2.17, "HISS": 2.29, "r²SCAN": 1.07}, "doubts_on_the_cross_section": "The coupling along the line is very weak, as it is where symmetry forbids it, so other vibrations, or a band just past the edge, may carry the capture.", "direct_multiphonon_cross_section_at_300_K_cm²": {"HSE06": 1.2e-22, "DD-r²SCAN": 3.8e-22, "HISS": 3.8e-22, "r²SCAN": "under 1e-24"}, "its_range_among_the_hybrids_in_decades": 0.5, "in_HSE06": {"coupling_eV_per_u½Å": 0.0006, "coupling_taken_at": "v_N(+2)", "Sommerfeld_factor_at_300_K": 0.00086, "coefficient_at_300_K_cm³_per_s": 1.4e-15, "cross_section_cm²": {"150 K": 1.4e-23, "450 K": 3.2e-22}, "its_activation_energy_near_300_K_eV": 0.07}}, "agreement_between_methods": {"the_level_lies": {"in the gap's lower half": "HSE06, DD-r²SCAN, HISS and r²SCAN"}, "the_lower_barrier_on_the_curves_is": {"the hole's": "HSE06, DD-r²SCAN, HISS and r²SCAN"}, "the_electron's_capture_is": {"inverted": "HSE06, DD-r²SCAN, HISS and r²SCAN"}, "the_hole's_capture_is": {"not inverted": "HSE06 and r²SCAN", "inverted": "DD-r²SCAN and HISS"}, "range_of_λ_among_the_hybrids_as_percent_of_its_mean": 7}, "atoms_in_HSE06": {"orbital_that_takes_the_carrier": "By Löwdin's projections at x = 0.5 and one k-point, which can make like atoms differ, it has 17% on B1 (mostly p), 17% on B2 (mostly p), 17% on B3 (mostly p) and 16% on B4 (mostly p), and 3% on the half of the atoms that is furthest from the defect.", "bonds_and_near_distances_that_change_most_Å_from_+2_to_+1": ["B1–B4 2.952 → 2.712", "B2–B4 2.952 → 2.712", "B3–B4 2.952 → 2.712", "N1–B4 1.486 → 1.519", "B4–N2 1.486 → 1.519", "N3–B4 1.486 → 1.519", "B2–N5 1.487 → 1.519", "N4–B1 1.486 → 1.519", "B1–N6 1.487 → 1.519"], "shortest_distances_between_a_vacancy's_neighbours_Å": ["B–B 2.95 → 2.71 (2.55 in the perfect crystal)", "B–B 2.95 → 2.71 (2.55 in the perfect crystal)", "B–B 2.95 → 2.71 (2.55 in the perfect crystal)", "B–B 2.95 → 2.71 (2.55 in the perfect crystal)", "B–B 2.95 → 2.71 (2.55 in the perfect crystal)", "B–B 2.95 → 2.71 (2.55 in the perfect crystal)"], "columns": "atom | place at x = 0, in Å from the defect's middle | move to x = 1, in Å | moments at x = 0 and 1, in μB", "nearest_atoms": ["B1 | -1.04 -1.04 -1.04 | 0.09 0.09 0.08 | 0.13 0.00", "B2 | 1.04 -1.04 1.04 | -0.08 0.09 -0.09 | 0.13 0.00", "B3 | -1.04 1.04 1.04 | 0.08 -0.08 -0.08 | 0.13 0.00", "B4 | 1.04 1.04 -1.04 | -0.09 -0.09 0.09 | 0.13 0.00", "N1 | 1.79 1.79 0.00 | 0.00 0.00 0.00 | 0.02 0.00", "N2 | 1.79 0.00 -1.79 | 0.00 0.00 0.00 | 0.02 0.00", "N3 | 0.00 1.79 -1.79 | 0.00 0.00 0.00 | 0.02 0.00", "N4 | -1.79 0.00 -1.79 | 0.00 0.00 0.00 | 0.02 0.00", "N5 | 0.00 -1.79 1.79 | 0.00 0.00 0.00 | 0.02 0.00", "N6 | -1.79 -1.79 0.00 | 0.00 0.00 0.00 | 0.02 0.00"]}, "curves_in_HSE06": {"columns": "x | Q in u½Å | the cell's energy in eV above its own minimum, of v_N(+2) | of v_N(+1). Brackets mark a point that the curve leaves out, as one charge's electrons are changing their state there or before it, and a dash one that wasn't obtained.", "points": ["-1.76 | -1.80 | 2.573 | 5.518", "-1.26 | -1.29 | 1.382 | 3.944", "-0.81 | -0.83 | 0.590 | 2.661", "-0.38 | -0.39 | 0.136 | 1.624", "0.00 | 0.00 | 0.000 | 0.876", "0.25 | 0.26 | 0.059 | 0.502", "0.50 | 0.51 | 0.237 | 0.227", "0.75 | 0.77 | 0.531 | 0.057", "1.00 | 1.03 | 0.937 | 0.000", "1.39 | 1.43 | (1.613) | 0.145", "1.79 | 1.84 | – | 0.604", "2.20 | 2.26 | – | 1.401", "2.63 | 2.70 | – | 2.596"]}, "host_crystal": {"primitive_cell_Å": ["1.8049 -1.8049 0.0000", "-1.8049 0.0000 -1.8049", "1.8049 1.8049 0.0000"], "supercell_matrix": [[-3, 0, 3], [-3, 0, -3], [-3, -6, -3]], "nearest_image_Å": 10.8, "means_over_directions_in_r²SCAN": {"optical_permittivity": 4.46, "static_permittivity": 6.93, "mean_longitudinal_optical_phonon_meV": 161}, "masses_of_one_band_and_valley_in_HSE06": {"electron": {"density_of_states": 0.41, "harmonic_mean": 0.37}, "hole": {"density_of_states": 1.0, "harmonic_mean": 0.49}}}, "run_times": ["HSE06 relaxation and search for lower electronic states in our DFT code, 3 runs (215 atoms): 15 to 16 s each on one H100.", "HSE06 in our DFT code: both charges' relaxations, the points of both curves, and the searches for lower electronic states (215 atoms): 116 s on one H100.", "HSE06 relaxation of the perfect supercell, and band edges in the primitive cell, in our DFT code (216 atoms): 10 s on one H100.", "HSE06 electron–phonon couplings with the band edges in our DFT code (215 atoms): 92 s on one H100.", "DD-r²SCAN in our DFT code: both charges' relaxations, the points of both curves, and the searches for lower electronic states (215 atoms): 115 s on one H100.", "DD-r²SCAN relaxation of the perfect supercell, and band edges in the primitive cell, in our DFT code (216 atoms): 12 s on one H100.", "HISS in our DFT code: both charges' relaxations, the points of both curves, and the searches for lower electronic states (215 atoms): 121 s on one H100.", "HISS relaxation of the perfect supercell, and band edges in the primitive cell, in our DFT code (216 atoms): 22 s on one H100.", "r²SCAN in our DFT code: both charges' relaxations, the points of both curves, and the searches for lower electronic states (215 atoms): 1,033 s on 32 vCPUs (Intel Xeon).", "r²SCAN relaxation of the perfect supercell, and band edges in the primitive cell, in our DFT code (216 atoms): 12 s on 32 vCPUs (AMD EPYC 9755)."]}